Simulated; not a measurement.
{"formula": "Cs2NaBiCl6", "space_group": "Fm-3m", "property": "relaxed structure and ground state", "method": {"name": "PBE", "program": "VASP 6.6.1", "in_general": "The crystal is relaxed with density functional theory in VASP, a plane-wave PAW code, using PBE, a GGA functional, with spin. DFT starts from a learned potential's guess (PET-MAD or PET-OMat) where that lies near the starting structure, and from the starting structure too where the guess goes far. A few collinear magnetic orders are tried wherever a moment survives, and the relaxation keeps the starting symmetry unless such an order lowers it. All this is at 0 K, for perfectly ordered crystals, without zero-point energy, spin–orbit coupling, a Hubbard U or long-range dispersion forces. VASP gives the energies, forces and stresses, and our own optimiser moves the atoms and the cell, with the stress corrected for the finite cutoff.", "caveats": ["Spin–orbit coupling, which is left out, may narrow this gap. In our tests on 266 insulators with bismuth, pooled over methods from PBE and r²SCAN to hybrids and G₀W₀, it took 0.45 eV off the gap in the median, and up to 1.7."]}, "values": {"volume_Å3_per_atom": 33.8, "density_g_per_cm3": 3.49, "formation_energy_eV_per_atom": -1.653, "band_gap_eV": 3.71, "least_direct_gap_eV": 3.86, "magnetic_order": "none"}, "structure": {"cell": {"a": 11.057}, "sites": [["Cs", "8c", 0.25, 0.25, 0.25], ["Na", "4a", 0, 0, 0], ["Bi", "4b", 0.5, 0.5, 0.5], ["Cl", "24e", 0.2535, 0, 0]], "relaxed_in": "PBE", "starting_structure": "a measured one from the Crystallography Open Database", "before_relaxation": {"space_group": "Fm-3m", "cell": {"a": 10.843}, "sites": [["Cs", "8c", 0.25, 0.25, 0.25], ["Na", "4a", 0, 0, 0], ["Bi", "4b", 0.5, 0.5, 0.5], ["Cl", "24e", 0.2523, 0, 0]]}}, "measured": ["Measured at 298 K: a = 10.843 Å (Majher et al., Chemistry of Materials, 2019; COD 4002957). The relaxed volume is 6.0% larger. In the measured cell, the relaxed fractional coordinates put every atom within 0.02 Å of its measured place."], "notes_on_the_results": {"notes": ["Relaxed Cs₂NaBiCl₆: space group Fm-3m, 10 atoms in the primitive cell, 33.80 Å³ per atom, 3.49 g/cm³", "Neighbours: Cs has 12 Cl at 3.91 Å [CsCl₁₂ cuboctahedron]. Na has 6 Cl at 2.80 Å [NaCl₆ octahedron]. Bi has 6 Cl at 2.73 Å [BiCl₆ octahedron]. Cl has 1 Bi at 2.73 Å, 1 Na at 2.80 Å and 4 Cs at 3.91 Å.", "Formation energy: −1.653 eV per atom, from bcc Cs (space group Im-3m), bcc Na (space group Im-3m), rhombohedral Bi (space group R-3m) and Cl₂ molecules.", "Magnetism: no moments survive from a start with parallel spins.", "Band gap (PBE): 3.71 eV, indirect, from W to L. The least direct gap is 3.86 eV, at L. Spin–orbit coupling, which is left out, may narrow this gap. In our tests on 266 insulators with bismuth, pooled over methods from PBE and r²SCAN to hybrids and G₀W₀, it took 0.45 eV off the gap in the median, and up to 1.7."]}, "run_times": {"this_calculation": ["VASP, PBE single point, 2 runs (10 atoms): 23 s (16 k-points, spin-polarised, light settings) and 25 s (4×4×4 k-mesh) on 16 vCPUs.", "The learned potential PET-OMat, finite-difference Hessian to precondition DFT's relaxation (10 atoms): 6 s on 4 vCPUs (Intel Xeon).", "VASP, PBE relaxation (10 atoms, 16 k-points, 4 steps): 56 s on 16 vCPUs (AMD EPYC).", "VASP, PBE single point with band energies (10 atoms, 3×3×3 k-mesh, bands at 33 k-points): 72 s on 16 vCPUs (AMD EPYC).", "Together these used 47 vCPU-minutes."]}}